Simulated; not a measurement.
{"formula": "CuScOSe", "space_group": "P4/nmm", "property": "surface energy and band edges", "of": {"face": "(0 0 1)", "termination": "half a plane of Cu, with Se at 1.70 Å beneath it as cut"}, "method": {"name": "r²SCAN on a slab, with HSE06 for the band edges that are marked so", "program": "dft", "known_error": "In our tests on ten faces, ionisation energies were on average 0.4 eV off in HSE06 and 0.8 in r²SCAN, and up to 1.1 and 1.7 too low (MgO), and seven faces' affinities 0.3 and 0.4 eV off on average, and up to 0.9 and 1.2; the surface energy is untested."}, "notes": ["The band edges are the crystal's own, and leave out the face's states in the gap.", "The cut leaves half of one plane on each side, and a face that ends in a whole plane can have very different values.", "The cut breaks 29.5 Cu–Se (2.50 Å) bonds per nm², besides 14.8 Cu–Cu (2.60 Å) contacts, for the two new faces together.", "The slab is bare and stoichiometric. A learned potential (PET-OMat) chose its cut and starting positions, from which r²SCAN relaxed it, with its middle held. A reconstruction may have been missed.", "The remaining notes are on the crystal's structure and ground state.", "r²SCAN puts Cu's and Ag's filled d levels too high, so such a compound's gap is typically 0.6 to 1.1 eV too narrow, and can close."], "caution": "Some of these results are doubtful; see the notes after them.", "values": {"surface_energy_J_per_m2": 0.81, "ionisation_energy_eV": 5.12, "electron_affinity_eV": 3.61, "ionisation_energy_hse06_eV": 5.56, "electron_affinity_hse06_eV": 3.27, "gap_at_face_eV": 0.73, "empty_surface_states_below_conduction_bottom_eV": 0.79, "tensile_surface_stress_averaged_over_directions_N_per_m": -3.3, "outer_atoms_move_out_from_slab_middle_A": {"Cu": -1.15}}, "structure": {"origin_choice": 2, "cell": {"a": 3.68, "c": 8.712}, "sites": [["Cu", "2a", 0.75, 0.25, 0], ["Sc", "2c", 0.25, 0.25, 0.3852], ["O", "2b", 0.75, 0.25, 0.5], ["Se", "2c", 0.25, 0.25, 0.8054]], "relaxed_in": "r²SCAN", "starting_structure": "a calculated one from the Open Quantum Materials Database", "slab": {"atoms": 48, "thickness_A": 26.1, "surface_cell": {"a": 5.2, "b": 5.2, "gamma": 90.0}}}, "ground_state": {"method": "r²SCAN", "program": "dft", "energy_above_hull_meV_per_atom": 61, "magnetic_order": "none"}, "notes_on_the_results": {"notes": ["Relaxing moves Cu atoms by up to 1.2 Å, so the values are of a face that has rearranged, and may no longer end as it was cut."]}, "run_times": {"this_property": ["The learned potential PET-OMat, first guess at the structure, which DFT may not use (8 atoms): 9 s on 4 vCPUs (AMD EPYC).", "The learned potential PET-OMat, screening and relaxations of candidate slabs, 3 runs (at most 128 atoms): from 46 s (1 face) to 5.2 min (12 faces) on 16 vCPUs, summing to 7.9 min.", "r²SCAN relaxation in a fixed cell, 8 runs (cell with vacuum): from 12 s (32 atoms, 10 k-points, 6 steps) to 60 s (48 atoms, 18 k-points, 7 steps) on 16 vCPUs, summing to 3.6 min.", "r²SCAN single point, 10 runs: from 15 s (8 atoms, 108 k-points) to 76 s (32 atoms, 12 k-points, cell with vacuum) on 4 vCPUs (Intel Xeon), summing to 7.2 min.", "r²SCAN single point, 7 runs (cell with vacuum): from 10 s (32 atoms, 36 k-points) to 48 s (48 atoms, 18 k-points) on 16 vCPUs, summing to 3.3 min.", "r²SCAN single point with band energies, 4 runs (48 atoms, cell with vacuum): from 29 s to 88 s (both of those: 24 k-points, bands at 21 k-points) on 16 vCPUs, summing to 4.0 min.", "r²SCAN single point with band energies, 2 runs (8 atoms, bands at 1 k-point): 9 s (72 k-points) and 9 s (64 k-points) on 4 vCPUs (Intel Xeon).", "HSE06 single point with band energies (8 atoms, 72 k-points, bands at 3 k-points): 16 s on 16 vCPUs (Intel Xeon).", "HSE06 single point, 4 runs (32 atoms, cell with vacuum): from 1.9 min (10 k-points) to 3.7 min (16 k-points) on 16 vCPUs (Intel Xeon), summing to 11 min.", "Together these used 8.4 vCPU-hours.", "These runs were for 4 cuts of its faces together."]}}